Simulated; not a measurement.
{"material": "amorphous Ge₄₅Ga₁₆Se₃₉", "nominal_atomic_percent": {"Ga": 16.0, "Ge": 45.0, "Se": 39.0}, "how_its_cells_were_made": "A learned potential (a NEP) cooled 6 melts of about 100 atoms (starting temperature 1200 K) at 0.7 K/ps, under 0.3 GPa, and another, PET-MAD, annealed them. VASP, in r²SCAN+rVV10 without spin, then relaxed each glass's atoms and volume at 0 K. The melts were cooled under a load, which was chosen to bring six trial glasses near their measured densities. So fast a quench leaves more disorder than a real glass has, and the composition may really crystallise or unmix.", "cells": 6, "density": {"method": "The volume that VASP's r²SCAN+rVV10 gave after the learned potential's quench.", "known_error": "It was about 4% under the measured density in 32 chalcogenide glasses and films.", "g_per_cm3": 4.96}, "thermal_conductivity": {"method": "Calculated by the harmonic theory of Allen and Feldman, in r²SCAN+rVV10 without spin, by our plane-wave PAW DFT code. That relaxed each cell's atoms again at its volume, to 0.003 eV/Å, and found its force constants by perturbation theory, at 420 eV and Γ. They were interpolated to 4×4×4 wavevectors, with the long-ranged forces of the Born charges. Those forces are left out in cells 1, 2, 3, 4 and 6, and the levels there are smeared by 0.05 eV. A mode's diffusivity sums its couplings to the others by the heat flux, and we gave that sum's delta function a Gaussian's standard deviation of 0.48 to 0.51 meV, which is four spacings of the lower half of the modes. The modes have Bose–Einstein statistics, and the structure is frozen at every temperature. Anharmonicity, the long free paths of sound waves, any electrons' heat and a film's interfaces are left out.", "known_error": "It usually reads low, and it failed its check on changes. For about 35 chalcogenide glasses and films at room temperature, it gave a median of about 0.75 of the measured value, and 0.6 to 1.15 for eight in ten. Most bulk selenides read about 0.7, as did Ge₂Sb₂Te₅, the best-measured film, while one laboratory's films and two Te-rich glasses mostly read high. It followed the changes among bulk Ge–Ga–Se glasses, but among like tellurides it did worse than assuming none. Other temperatures are unchecked, and many such glasses soften or crystallise below 600 K.", "numerical_tests": "In tests on about ten chalcogenide cells, another k-point moved the value at 300 K by up to 4%, and the recommended 500 eV by about 1% at most. Leaving out the Born charges' forces lowered it by 2 to 6%. VASP's force constants, with our own sum, gave 7% more in one cell. Twice the atoms moved GeSe₂'s by −1 ± 3%.", "at_300_k_w_per_m_k": 0.26, "its_standard_error_over_the_cells": 0.005, "by_cell_at_300_k_w_per_m_k": {"1": 0.262, "2": 0.251, "3": 0.275, "4": 0.247, "5": 0.275, "6": 0.248}, "thermal_diffusivity_at_300_k_mm2_per_s": 0.166, "by_temperature_w_per_m_k": {"100 K": 0.221, "150 K": 0.243, "200 K": 0.252, "250 K": 0.257, "300 K": 0.26, "400 K": 0.262, "500 K": 0.264, "600 K": 0.264}, "notes_on_the_results": {"cautions": ["Cell 1: Its response to a field was very uneven, or off by over 10% by the program's estimate, so it was run again without the field."]}}, "minimum_thermal_conductivity": {"method": "Cahill and Pohl's formula, for comparison, with the speeds of sound from Voigt's averages of VASP's r²SCAN+rVV10 elastic constants. For those a learned potential proposed how the ions follow a strain.", "known_error": "It reads high. For about 35 chalcogenides, the value at 300 K was a median 1.3 times the measured one, and 1.1 to 2.1 for eight in ten. Such cells' Young's moduli average about 14% under the measured ones, so the speeds are probably a little low.", "longitudinal_and_transverse_speeds_km_per_s": [3.5, 1.99], "at_300_k_w_per_m_k": 0.47, "at_high_temperature_w_per_m_k": 0.49}, "thermodynamics": {"method": "Our harmonic sums over the same r²SCAN+rVV10 modes of our DFT code, at constant volume.", "known_error": "They weren't checked against measurements. They leave out anharmonicity, expansion, the glass transition and the configurational entropy.", "heat_capacity_j_per_g_k": {"100 K": 0.223, "150 K": 0.272, "200 K": 0.296, "250 K": 0.309, "300 K": 0.316, "400 K": 0.324, "500 K": 0.327, "600 K": 0.329}, "vibrational_entropy_at_300_k_j_per_k_and_mole_of_atoms": 37.6, "zero_point_energy_mev_per_atom": 28.6}, "vibrations": {"method": "Our sums over the same harmonic r²SCAN+rVV10 modes and Allen–Feldman diffusivities of our DFT code, with the cells pooled. A participation ratio is 1 where all atoms share a mode's energy equally.", "known_error": "They weren't checked against measurements. In four cells of various glasses, VASP's wavenumbers agreed within about 5 cm⁻¹ (root mean square). So small a cell describes the lowest band poorly, and overstates a localised mode's participation ratio.", "columns": ["per cent of the modes", "their mean diffusivity in mm²/s", "per cent of the conductivity at 300 K", "their mean participation ratio at Γ", "per cent of the infrared intensity at Γ, by the Born charges of cell 5"], "by_wavenumber_per_cm": {"0 to 20": [0.4, 1.659, 4.6, 0.28, 0.0], "20 to 40": [4.1, 0.465, 12.1, 0.38, 0.8], "40 to 60": [8.5, 0.319, 17.3, 0.46, 1.5], "60 to 80": [11.4, 0.268, 19.3, 0.52, 2.7], "80 to 100": [11.6, 0.216, 15.7, 0.55, 3.8], "100 to 120": [7.5, 0.153, 7.2, 0.44, 4.2], "120 to 140": [4.1, 0.129, 3.2, 0.33, 5.4], "140 to 160": [5.0, 0.123, 3.7, 0.32, 5.4], "160 to 180": [6.1, 0.109, 4.1, 0.33, 7.2], "180 to 200": [6.6, 0.088, 3.4, 0.31, 12.1], "200 to 220": [7.2, 0.072, 3.0, 0.31, 16.0], "220 to 240": [7.9, 0.058, 2.7, 0.3, 15.0], "240 to 260": [7.8, 0.044, 2.0, 0.24, 12.8], "260 to 280": [7.2, 0.032, 1.3, 0.19, 8.2], "280 to 300": [4.0, 0.017, 0.4, 0.1, 4.4], "300 to 320": [0.7, 0.004, 0.0, 0.06, 0.6], "320 to 340": [0.1, 0.0, 0.0, 0.03, 0.0]}}, "run_times": ["r²SCAN+rVV10 relaxation, perturbation theory with a field and Allen–Feldman sums in our DFT code, 2 runs (100 atoms): 2,908 to 3,133 s each on 16 vCPUs (AMD EPYC).", "r²SCAN+rVV10 relaxation, perturbation theory and Allen–Feldman sums in our DFT code, 5 runs (100 atoms): 2,662 to 2,938 s each on 16 vCPUs (AMD EPYC)."]}